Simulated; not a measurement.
{"formula": "Pd2MnSn", "space_group": "Fm-3m", "property": "relaxed structure and ground state", "method": {"name": "AM05", "program": "VASP 6.6.1", "in_general": "The crystal is relaxed with density functional theory in VASP, a plane-wave PAW code, using AM05, a GGA functional, with spin. DFT starts from a learned potential's guess (PET-MAD or PET-OMat) where that lies near the starting structure, and from the starting structure too where the guess goes far. A few collinear magnetic orders are tried wherever a moment survives, and the relaxation keeps the starting symmetry unless such an order lowers it. All this is at 0 K, for perfectly ordered crystals, without zero-point energy, spin–orbit coupling, a Hubbard U or long-range dispersion forces. VASP gives the energies, forces and stresses, and our own optimiser moves the atoms and the cell, with the stress corrected for the finite cutoff."}, "values": {"volume_Å3_per_atom": 15.73, "density_g_per_cm3": 10.2, "formation_energy_eV_per_atom": -0.388, "band_gap_eV": 0.0, "magnetic_order": "ferromagnetic", "net_spin_moment_μB_per_formula_unit": 4.1, "largest_atomic_spin_moment_μB": 3.84}, "structure": {"cell": {"a": 6.314}, "sites": [["Pd", "8c", 0.25, 0.25, 0.25], ["Mn", "4a", 0, 0, 0], ["Sn", "4b", 0.5, 0.5, 0.5]], "relaxed_in": "AM05", "starting_structure": "a measured one from the Crystallography Open Database", "before_relaxation": {"space_group": "Fm-3m", "cell": {"a": 6.383}, "sites": [["Pd", "8c", 0.25, 0.25, 0.25], ["Mn", "4a", 0, 0, 0], ["Sn", "4b", 0.5, 0.5, 0.5]]}}, "measured": ["Measured at an unlisted temperature: a = 6.383 Å (Physica Status Solidi, Sectio A: Applied Research 3, 959, 1970; COD 1538726). The relaxed volume is 3.2% smaller."], "notes_on_the_results": {"notes": ["Relaxed Pd₂MnSn: space group Fm-3m, 4 atoms in the primitive cell, 15.73 Å³ per atom, 10.20 g/cm³", "Neighbours: Pd has 4 Sn at 2.73 Å, 4 Mn at 2.73 Å and 6 Pd at 3.16 Å. Mn has 8 Pd at 2.73 Å and 6 Sn at 3.16 Å. Sn has 8 Pd at 2.73 Å and 6 Mn at 3.16 Å.", "Formation energy: −0.388 eV per atom, from fcc Pd (space group Fm-3m), fcc Mn (space group Fm-3m, not its usual form) and grey Sn (space group Fd-3m).", "Magnetism: ferromagnetic, with a net moment of 4.10 μB per formula unit (μ₀M = 0.760 T). The moments within atomic spheres, whose radii are about 0.4 of each atom's shortest bond and so grow with it, are Pd 0.09, Mn 3.84 μB.", "This is the lowest state found from five collinear starts. On the structure relaxed from parallel spins, rougher runs with fewer k-points give the states these energies in meV per Mn, by the share of Mn–Mn pairs that are opposed: parallel, 0; 2/3 at 4.47 Å and 1/3 at 6.32 Å, +35; 1/4 at 4.47 Å and half at 6.32 Å, +41; half at 4.47 Å and all at 6.32 Å, +47. With each relaxed and with the full k-points, the best other state of short period lies 47 meV per Mn higher. An order that turns over less often, as with two layers up and two down, or unevenly, as with one spin in four, lies closer to parallel spins, at +35 meV per Mn in the rougher runs, but isn't counted as the best other state. The list leaves out further states, from +73 up.", "Band gap (AM05): none, so it is a metal. The density of states at the Fermi level, averaged over about 0.1 eV, is 0.44 per eV per atom. Its spin polarisation is 15%, in favour of the minority spin."]}, "run_times": {"this_calculation": ["VASP, AM05 single point, 7 runs (spin-polarised): from 12 s (4 atoms, 4×4×4 k-mesh, light settings) to 2.2 min (8 atoms, 392 k-points) on 16 vCPUs (Intel Xeon), summing to 5.8 min.", "VASP, AM05 single point, 2 runs (16 atoms, 128 k-points, spin-polarised, light settings): 2.5 to 3.8 min each on 32 vCPUs.", "The learned potential PET-OMat, finite-difference Hessian to precondition DFT's relaxation, 4 runs: from 9 s (4 atoms) to 11 s (8 atoms) on 4 vCPUs (AMD EPYC), summing to 40 s.", "VASP, AM05 relaxation, 4 runs (spin-polarised, 3 steps): from 79 s (4 atoms, 7×7×7 k-mesh) to 6.5 min (8 atoms, 392 k-points) on 16 vCPUs, summing to 13 min.", "VASP, AM05 single point with band energies (4 atoms, 12×12×12 k-mesh, bands at 72 k-points, spin-polarised): 1.8 min on 16 vCPUs (AMD EPYC).", "Together these used 8.8 vCPU-hours."]}}